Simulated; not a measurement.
{"formula": "Ca3Ge2P4", "space_group": "P2_1/c", "property": "point defect", "of": {"defect": "P vacancy", "site": ["P", "4e", 0.0049, 0.5592, 0.7502]}, "method": {"name": "DD-RSH-CAM supercell at one k-point, with the atoms held where r²SCAN left them after a search in PBEsol, and corrected for its size", "program": "VASP 6.6.1, with our DFT code for the band gap and the permittivities, and pydefect 0.10.1 for the correction"}, "notes": ["A shallow level's depth isn't the hybrid's own, since the model takes its mass and permittivity from the study in r²SCAN."], "caution": "Some of these results are doubtful; see the notes after them.", "structure": {"cell": {"a": 7.127, "b": 17.474, "c": 7.056, "beta": 111.73}, "sites": [["Ca", "4e", 0.2157, 0.1831, 0.0117], ["Ca", "4e", 0.2571, 0.0607, 0.5115], ["Ca", "4e", 0.2622, 0.5596, 0.5043], ["Ge", "4e", 0.2092, 0.6259, 0.0303], ["Ge", "4e", 0.3187, 0.742, 0.9158], ["P", "4e", 0.0049, 0.5592, 0.7502], ["P", "4e", 0.0367, 0.6852, 0.224], ["P", "4e", 0.4905, 0.1974, 0.7731], ["P", "4e", 0.4998, 0.5661, 0.2448]], "relaxed_in": "r²SCAN", "starting_structure": "a measured one from the Crystallography Open Database"}, "values": {"host_band_gap_eV": 1.47, "stable_charges": [1, 0], "further_charges_may_be_stable": true, "transition_levels": [{"charges": "+1/0", "above_valence_band_eV": 1.43, "below_conduction_band_eV": 0.04, "kind": "shallow donor"}]}, "ground_state": {"method": "r²SCAN", "program": "our DFT code", "energy_above_hull_meV_per_atom": 0, "magnetic_order": "none"}, "notes_on_the_results": {"notes": ["Charges from +3 to −1 were calculated, in a supercell of 108 atoms whose images lie 11.7 Å apart. There, at one mean-value k-point, away from Γ, VASP relaxed nine defect structures with PBEsol, and then, with r²SCAN, the best at each charge that the defect held. A relaxation stops, often at its first step in the second functional, once it is predicted to gain under 4 meV more in the first or 8 meV in the second, and that gain is counted. One that runs out of steps may have up to 50 meV left. The size correction (after Kumagai and Oba) uses a static permittivity of 15.0 to 16.5 by axis. Of three sites it is on the one that is lowest at a charge of +1, by 0.42 and 0.54 eV in PBEsol. Its other charges were started only there, and on another site its levels may differ. Of the four sites that P has, only three were calculated.", "VASP then ran DD-RSH-CAM on two of the defect's structures and on the perfect cell, with the atoms held. Those are the states that were stable in r²SCAN or might become so, and the hybrid hasn't tested any other charge. The valence-band top is the perfect cell's highest level, moved by r²SCAN's step from its k-point to the true top, and the gap of 1.5 eV is DD-RSH-CAM's by our DFT code. DD-RSH-CAM's share of exact exchange falls from 100% at short range to 11% at long range, which is the inverse of the crystal's electronic permittivity, and is half way between at 0.4 Å.", "As the Fermi level rises through the gap, the defect's charge seems to go from +1 to 0. (+1/0) is shallow: no deeper state of its electron was found, and a hydrogen-like model with a calculated band mass of 0.71 free-electron masses binds it by roughly 0.039 eV. No negative state was found to be stable in the gap.", "Counting from the valence-band top, the study from r²SCAN's energies, in HSE06's gap of 1.4 eV, has (+1/0) shallow, about 0.039 eV from the conduction-band bottom by a hydrogen-like model.", "At a charge of +1, its nearest Ge (at first 2.29 Å away) moves about 0.3 Å inwards.", "The study in r²SCAN has these doubts, which the hybrid hasn't tested. A separate search, for the crystal's doping limits, found this defect lower, with a formation energy at the valence-band top of 1.82 eV at a charge of −1, though perhaps on another site. So a stable charge or a level may be missing or wrong here.", "The remaining notes are on the crystal's structure and ground state.", "At its size, the gap in r²SCAN is typically 20 to 40% too narrow, by our tests, and can be under half the real one."], "on_the_method": {"known_error": "This sort of defect wasn't checked systematically, but donors' levels deeper than 0.1 eV were 0.4 eV from measured ones on average, and anion vacancies' 0.2 eV."}}, "run_times": {"this_property": ["Our DFT code, r²SCAN DFPT permittivity and Born charges with their ground state (36 atoms, 30 k-points, further k-points of its own for the field's response): 7.1 min on 16 vCPUs (AMD EPYC).", "Our DFT code, RPA@r²SCAN dielectric matrix at one q-point with its ground state (36 atoms, 2 k-points, 3,405 empty bands, 100 eV screening cutoff): 6.5 min on 16 vCPUs (AMD EPYC).", "Our DFT code, DD-RSH-CAM single point (36 atoms, 12 k-points): 5.0 min on 32 vCPUs (AMD EPYC).", "Our DFT code, r²SCAN single point (36 atoms, 12 k-points): 24 s on 4 vCPUs (AMD EPYC).", "Our DFT code, HSE06 single point (36 atoms, 12 k-points): 3.9 min on 32 vCPUs (AMD EPYC).", "Our DFT code, r²SCAN single point with band energies (36 atoms, 24 k-points, bands at 4 k-points): 21 s on 16 vCPUs (AMD EPYC).", "Our DFT code, r²SCAN DFPT Γ-point phonons, permittivity and Born charges with their ground state (36 atoms, 30 k-points, further k-points of its own for the field's response): 10 min on 16 vCPUs (AMD EPYC).", "pydefect, finite-size charge corrections, 9 runs: 2 to 3 s each on 4 vCPUs, summing to 22 s.", "Its runs, timed or not, include those on the perfect crystal, and the semilocal search for the defect's structures."]}}